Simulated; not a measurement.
{"formula": "Zn4MnTe5", "space_group": "P3m1", "property": "magnetic ground state among collinear orders", "method": {"name": "r²SCAN+rVV10", "program": "dft", "known_error": "On insulators without a U in our tests, it told rightly whether a magnet has a net moment or is an antiferromagnet in 124 of 135, missed measured ordered moments by 0.4 μB on average, and gave an order to 9 of 22 that really have none. Its competing phases and elements may have used any of our builds. Put on one zero, their energies agreed within 0.13 meV per atom in nine of ten, but about one magnetic run in fifty ended in another state."}, "notes": ["The moments are spins alone, and a site's is that within a sphere whose radius is about 0.4 of its atom's shortest bond.", "A label such as Mn1 counts that element's sites, in the structure's order.", "The values with spin–orbit coupling rest on a further run, with no atom moved and the spins started along c. All the others leave it out.", "Without a U, the gap in r²SCAN+rVV10 of a compound with moments on an open d shell can be several times too narrow.", "With spin–orbit coupling a gap in r²SCAN+rVV10 is usually too narrow, so it needn't be nearer the real one than the gap without."], "caution": "Some of these results are doubtful; see the notes after them.", "values": {"magnetic_order": "antiferromagnetic", "kind_of_order_is_decided_in_this_method": true, "net_moment_μB_per_formula_unit": 0.0, "site_moments_μB": {"Mn1": [4.31, -4.31], "Mn2": [4.31, -4.31]}, "with_spin_orbit": {"sizes_of_spin_moments_μB": {"Mn": 4.3}}, "without_it_on_the_same_k_points": {"sizes_of_spin_moments_μB": {"Mn": 4.31}}, "list_of_orders": [{"order": "the ground state's order (spins opposed in 2/3 of the Mn1–Mn1 pairs at 4.32 Å, 2/3 of the Mn2–Mn2 pairs at 4.32 Å, none of the Mn1–Mn2 pairs at 7.29 Å and none at 28.41 Å)", "energy_meV_per_magnetic_atom": -84}, {"order": "spins opposed in 2/3 of the Mn1–Mn1 pairs at 4.32 Å, 2/3 of the Mn2–Mn2 pairs at 4.32 Å, none of the Mn1–Mn2 pairs at 7.29 Å and all at 28.41 Å", "energy_meV_per_magnetic_atom": -84}, {"order": "spins opposed in 2/3 of the Mn1–Mn1 pairs at 4.32 Å, 2/3 of the Mn2–Mn2 pairs at 4.32 Å, all of the Mn1–Mn2 pairs at 7.29 Å and all at 28.41 Å", "energy_meV_per_magnetic_atom": -84}, {"order": "parallel spins", "energy_meV_per_magnetic_atom": 0}]}, "structure": {"cell": {"a": 4.305, "c": 35.714}, "sites": [["Zn", "1a", 0, 0, 0], ["Zn", "1a", 0, 0, 0.1973], ["Zn", "1a", 0, 0, 0.3947], ["Zn", "1a", 0, 0, 0.5921], ["Zn", "1a", 0, 0, 0.7961], ["Zn", "1b", "1/3", "2/3", 0.0986], ["Zn", "1b", "1/3", "2/3", 0.296], ["Zn", "1b", "1/3", "2/3", 0.4934], ["Mn", "1b", "1/3", "2/3", 0.6933], ["Mn", "1b", "1/3", "2/3", 0.8972], ["Te", "1a", 0, 0, 0.1234], ["Te", "1a", 0, 0, 0.3208], ["Te", "1a", 0, 0, 0.5182], ["Te", "1a", 0, 0, 0.7222], ["Te", "1a", 0, 0, 0.9261], ["Te", "1b", "1/3", "2/3", 0.0246], ["Te", "1b", "1/3", "2/3", 0.2221], ["Te", "1b", "1/3", "2/3", 0.4195], ["Te", "1b", "1/3", "2/3", 0.6173], ["Te", "1b", "1/3", "2/3", 0.8212]], "relaxed_in": "r²SCAN+rVV10", "starting_structure": "a calculated one from the Alexandria database"}, "ground_state": {"method": "r²SCAN+rVV10", "program": "dft", "energy_above_hull_meV_per_atom": 16}, "notes_on_the_results": {"notes": ["By their coarse meshes of k-points, the list's energies can be several meV off.", "Spins are opposed in 2/3 of the Mn1–Mn1 pairs at 4.31 Å and in 2/3 of the Mn2–Mn2 pairs at 4.31 Å. The spins form alternating (100) layers, 3.7 Å apart.", "This is the lowest state found from ten collinear starts. The list's distances and energies, per Mn, are from rougher runs with fewer k-points, on the structure relaxed from parallel spins. With the two compared states relaxed and with the full k-points, this state lies 86 meV per Mn below parallel spins. The list leaves out further states, from −84 up.", "By our own fit to the orders' energies, the Mn1–Mn1 pairs at 4.32 Å favour opposed spins, yet this order has 1/3 of them parallel. So a non-collinear order, which this search leaves out, may be lower.", "In its magnetic order, a distortion strains the crystal by up to 0.2% and shifts atoms by up to 0.01 Å, which is averaged out in the structure that is given.", "The ground state's band edges weren't searched for again with spin–orbit coupling, so its gap with that may be too wide."]}}